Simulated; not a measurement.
{"formula": "C16H16Cl2N4", "space_group": "P-1", "property": "band gap", "method": {"name": "HSE06, without phonons or spin–orbit coupling, but for the values that name the coupling", "program": "dft", "known_error": ""}, "notes": ["Coordinates of k are in the reciprocal axes of the conventional cell."], "values": {"band_gap_eV": 3.68, "gap_type": "direct", "valence_top_at": "zone-boundary point k = (0, 0, 0.5)", "conduction_bottom_at": "zone-boundary point k = (0, 0, 0.5)", "least_direct_gap_eV": 3.68, "band_gap_with_spin_orbit_eV": 3.68}, "structure": {"cell": {"a": 7.855, "b": 9.768, "c": 11.427, "alpha": 92.73, "beta": 101.86, "gamma": 113.54}, "sites": [["C", "2i", 0.0259, 0.283, 0.1997], ["C", "2i", 0.0217, 0.0447, 0.2726], ["C", "2i", 0.028, 0.8221, 0.7059], ["C", "2i", 0.0809, 0.2659, 0.4195], ["C", "2i", 0.2531, 0.4728, 0.9715], ["C", "2i", 0.2715, 0.5114, 0.8581], ["C", "2i", 0.2974, 0.8738, 0.4647], ["C", "2i", 0.317, 0.7978, 0.6712], ["C", "2i", 0.3556, 0.5811, 0.0725], ["C", "2i", 0.3348, 0.8461, 0.357], ["C", "2i", 0.3899, 0.6568, 0.8411], ["C", "2i", 0.3903, 0.6982, 0.7193], ["C", "2i", 0.4186, 0.6956, 0.5371], ["C", "2i", 0.4777, 0.7259, 0.0608], ["C", "2i", 0.4495, 0.6733, 0.4222], ["C", "2i", 0.4937, 0.7609, 0.9463], ["H", "2i", -0.0054, 0.6148, 0.7814], ["H", "2i", 0.0226, 0.0336, 0.663], ["H", "2i", 0.0363, 0.3547, 0.4413], ["H", "2i", 0.0508, 0.0174, 0.8185], ["H", "2i", 0.0635, 0.1927, 0.4895], ["H", "2i", 0.0607, 0.7737, 0.8909], ["H", "2i", 0.1769, 0.3163, 0.2013], ["H", "2i", 0.1759, 0.0852, 0.2824], ["H", "2i", 0.1582, 0.3593, 0.9795], ["H", "2i", 0.2325, 0.3204, 0.4212], ["H", "2i", 0.2418, 0.9543, 0.486], ["H", "2i", 0.3107, 0.9344, 0.8027], ["H", "2i", 0.3052, 0.9059, 0.2836], ["H", "2i", 0.3424, 0.5553, 0.162], ["H", "2i", 0.4418, 0.1916, 0.8591], ["H", "2i", 0.493, 0.4078, 0.5962], ["N", "2i", 0.2394, 0.8877, 0.7159], ["N", "2i", 0.3377, 0.7962, 0.5547], ["N", "2i", 0.4089, 0.7462, 0.3344], ["N", "2i", 0.4529, 0.6367, 0.6374], ["Cl", "2i", 0.134, 0.3754, 0.7337], ["Cl", "2i", 0.3472, 0.0574, 0.0656]], "relaxed_in": "r²SCAN+rVV10", "starting_structure": "a measured one from the Crystallography Open Database"}, "ground_state": {"method": "r²SCAN+rVV10", "program": "dft", "energy_above_hull_meV_per_atom": 271, "band_gap_eV": 2.91, "magnetic_order": "none"}, "notes_on_the_results": {"notes": ["Spin–orbit coupling doesn't change the gap in r²SCAN on this structure, and so is taken not to change HSE06's.", "The remaining notes are on the crystal's structure and ground state.", "Its volume ends 7% smaller than in the measured structure from which it began. The calculation leaves out thermal and zero-point expansion."]}, "run_times": {"this_property": ["HSE06 single point with band energies (76 atoms, 12 k-points, bands at 6 k-points): 58 s on 32 vCPUs (Intel Xeon).", "r²SCAN single point, 2 runs (76 atoms): 18 s (12 k-points) and 20 s (60 k-points) on 16 vCPUs.", "r²SCAN single point with band energies, 2 runs (76 atoms, 12 k-points): 8 s (bands at 7 k-points) and 28 s (bands at 66 k-points) on 16 vCPUs (AMD EPYC).", "r²SCAN+SOC single point with band energies (76 atoms, 12 k-points, with a search for the band edges over many further k-points): 31 s on 16 vCPUs (Intel Xeon).", "Together these used 59 vCPU-minutes.", "Of these, the runs added for a study of the band edges with spin–orbit coupling (methods run: r²SCAN, r²SCAN+SOC) used 28 vCPU-minutes.", "A calculation may also rest on runs that weren't added for it."]}}